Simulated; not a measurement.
{"formula": "FrNiCoF6", "space_group": "Imma", "property": "Bader charges", "method": {"name": "r²SCAN+U (U = 2.4 eV on Ni and 2.3 eV on Co), with Bader's analysis of the density", "program": "our DFT code", "known_error": "In our tests on over 100 crystals, our DFT code's and VASP's mean charges of an element differed by 0.01 e in the median, and by about 0.3 e at most, in perchlorates, where our DFT code's match a calculation with all the electrons."}, "notes": ["A Bader charge is not an oxidation state: in a salt it's usually smaller, and in an alloy it also counts how the atoms share the space.", "Our own script averages the atoms' charges, and gives any maximum of the density on a bond between two like atoms of a non-metal or metalloid to those atoms.", "The values leave out spin–orbit coupling.", "The remaining notes are on the crystal's structure and ground state.", "Nearly all the compounds of Fr from which the hull is built are copies of like elements' compounds, so a missing competing phase is likelier than usual.", "In our tests on five chlorides and bromides, the gap in r²SCAN with a U was up to 1.5 eV too narrow. We have tested no fluoride, whose gap may be several eV too narrow.", "r²SCAN+U can choose the wrong magnetic order, or give one to a crystal that really has none."], "values": {"mean_charges_e": {"Fr": 0.96, "Ni": 1.53, "Co": 2.0, "F": -0.75}, "mean_basin_volumes_Å3": {"Fr": 39.7, "Ni": 8.6, "Co": 7.2, "F": 13.7}}, "structure": {"cell": {"a": 7.336, "b": 7.313, "c": 10.282}, "sites": [["Fr", "4e", 0, 0.25, 0.6295], ["Ni", "4a", 0, 0, 0], ["Co", "4c", 0.25, 0.25, 0.25], ["F", "4e", 0, 0.25, 0.3183], ["F", "4e", 0, 0.25, 0.9296], ["F", "16j", 0.1956, 0.0619, 0.1292]], "relaxed_in": "r²SCAN+U (U = 2.4 eV on Ni and 2.3 eV on Co)", "starting_structure": "a guess, made by putting other elements into another crystal's structure, with its cell estimated from like compounds, by learned potentials and a fit to DFT's volumes"}, "ground_state": {"method": "r²SCAN+U", "program": "our DFT code", "energy_above_hull_meV_per_atom": 0, "magnetic_order": "ferrimagnetic"}, "run_times": {"this_property": ["Our DFT code, r²SCAN+U single point with Bader charges (18 atoms, 144 k-points, spin-polarised): 44 s on 16 vCPUs (Intel Xeon)."]}}